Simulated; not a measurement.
{"formula": "Yb4AmO(BO3)3", "space_group": "Cm", "property": "Bader charges", "method": {"name": "r²SCAN, with Bader's analysis of the density", "program": "our DFT code", "known_error": "In our tests on over 100 crystals, our DFT code's and VASP's mean charges of an element differed by 0.01 e in the median, and by about 0.3 e at most, in perchlorates, where our DFT code's match a calculation with all the electrons."}, "notes": ["Sites are numbered by element in the order of the structure's list, and are given only where an element's atoms differ by 0.05 e or more.", "A Bader charge is not an oxidation state: in a salt it's usually smaller, and in an alloy it also counts how the atoms share the space.", "Our own script averages the atoms' charges, and gives any maximum of the density on a bond between two like atoms of a non-metal or metalloid to those atoms.", "Electrons between the atoms, as in an electride, count as an atom's unless the density has a maximum there.", "The values leave out spin–orbit coupling.", "The remaining notes are on the crystal's structure and ground state.", "Nearly all the compounds of Am from which the hull is built are copies of like elements' compounds, so a missing competing phase is likelier than usual.", "r²SCAN binds trivalent Yb too weakly, by about 0.6 eV for each Yb atom beyond its usual error, and divalent YbCl₂ by 0.4, in our tests against measurement.", "A partly filled 5f shell has several states in r²SCAN, and a calculation can end in one that is up to 0.1 eV per atom above the lowest, with another gap and another ranking of the magnetic orders. In our tests against measurement, r²SCAN bound trivalent americium too weakly, by about 0.8 eV for each Am atom, and tetravalent by 0.4. So it can make americium divalent where it really isn't.", "The ground state's moments on americium are the spins alone, without the orbital moments that spin–orbit coupling brings. In trivalent americium, the usual kind, the orbital moment cancels the spin, so americium may really have no moment.", "r²SCAN can give a metal moments that are too large, or that the real one lacks, and can choose the wrong order."], "caution": "The crystal's structure or ground state is in some doubt; see the notes after the results.", "values": {"mean_charges_e": {"Yb": 1.76, "Am": 1.66, "B": 2.39, "O": -1.59}, "charges_of_unlike_sites_e": {"Yb1": 1.78, "Yb2": 1.73, "O1": -1.43, "O2": -1.61, "O3": -1.61, "O4": -1.6, "O5": -1.61, "O6": -1.6}, "mean_basin_volumes_Å3": {"Yb": 14.4, "Am": 20.7, "B": 1.7, "O": 15.0}}, "structure": {"cell": {"a": 8.288, "b": 15.999, "c": 3.576, "beta": 100.39}, "sites": [["Yb", "4b", 0, 0.1154, 0], ["Yb", "4b", 0.1136, 0.3304, 0.3395], ["Am", "2a", 0.3423, 0, 0.6652], ["B", "2a", 0.744, 0, 0.383], ["B", "4b", 0.2925, 0.203, 0.7509], ["O", "2a", 0.1529, 0, 0.0831], ["O", "2a", 0.5762, 0, 0.2941], ["O", "4b", 0.1419, 0.1785, 0.5439], ["O", "4b", 0.3287, 0.4251, 0.4286], ["O", "4b", 0.2977, 0.2789, 0.9344], ["O", "4b", 0.4308, 0.154, 0.765]], "relaxed_in": "r²SCAN", "starting_structure": "a guess, made by putting other elements into another crystal's structure, with its cell estimated from like compounds, by learned potentials and a fit to DFT's volumes"}, "ground_state": {"method": "r²SCAN", "program": "our DFT code", "energy_above_hull_meV_per_atom": 6, "magnetic_order": "ferrimagnetic"}, "notes_on_the_results": {"notes": ["The remaining notes are on the crystal's structure and ground state.", "r²SCAN puts ytterbium's filled 4f states too high, which often closes a gap, and then makes its magnetic order unreliable. In that functional the crystal's electrons nearly fill whole bands, so the real one may well be a semiconductor. r²SCAN puts the filled 5f levels of americium too high and the empty ones too low, which can close a gap, and then makes its magnetic order unreliable. Such salts are usually insulators, so the real crystal may well have a gap.", "Spin–orbit coupling takes the ground state's density of states at the Fermi level from 0.90 to 1.52 per eV per atom. So large a change may come from a sharp peak, and is then unreliable."]}, "run_times": {"this_property": ["Our DFT code, r²SCAN single point with Bader charges (36 atoms, 216 k-points, spin-polarised): 34 min on 16 vCPUs (Intel Xeon)."]}}